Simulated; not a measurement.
{"formula": "Pd20Te7", "space_group": "R-3", "property": "lattice thermal conductivity", "of": {"temperature_K": 300}, "method": {"name": "the phonons' Boltzmann equation with three-phonon, four-phonon and isotope scattering but none by electrons, and wave-like tunnelling between branches, on forces from r²SCAN", "program": "The DFT code, phono3py 4.13 and FourPhonon 1.3, with our own scripts for the force constants", "known_error": "In our tests near 300 K, some in PBEsol, crystals that were too anharmonic for this method or had imaginary modes came out at 0.3 to 4 times the measured value."}, "notes": ["In r²SCAN the crystal has no gap, or one of under 0.1 eV. Heat that electrons carry, which is most of a good metal's, is left out, and so is their scattering of phonons. In our test, InAs, InSb and black phosphorus, whose calculated gaps are under 0.1 eV, came within 13% of their measured conductivities. Cu, TiC and θ-TaN came within 15% of the lattice's part in published calculations that have that scattering, but W was 4 times as high. Al was about 2 to 3.5 times as high as published even without it. TiN, HfN, TaC and NbC, which were checked for their high values, were 4 to 9 times as high as published lattice parts.", "An element's sites are numbered in the order in which the structure lists them.", "The supercells' electrons are smeared by 0.2 eV, which weakens any anomaly that comes from the Fermi surface.", "Wavevectors q are in the reciprocal axes of the conventional cell.", "The values leave out spin–orbit coupling."], "caution": "Some of these results are doubtful; see the notes after them.", "structure": {"cell": {"a": 11.962, "c": 11.25}, "sites": [["Pd", "6c", 0, 0, 0.3787], ["Pd", "18f", -0.0037, 0.2263, 0.4543], ["Pd", "18f", 0.0342, 0.1719, 0.1803], ["Pd", "18f", 0.0543, 0.263, 0.9333], ["Te", "3a", 0, 0, 0], ["Te", "18f", 0.0335, 0.2315, 0.6858]], "relaxed_in": "r²SCAN", "starting_structure": "a calculated one from the Materials Project"}, "values": {"conductivity_W_per_m_K": null}, "ground_state": {"method": "r²SCAN", "program": "dft", "energy_above_hull_meV_per_atom": 0, "magnetic_order": "none"}, "notes_on_the_results": {"notes": ["The conductivity isn't settled, since at 300 K the calculated widths of its phonons are on average 13.0% of their frequencies, and we trust this perturbation theory only up to 8%. The fitted force constants give no imaginary phonon.", "The solution itself came to 0.54 W/(m K), as a mean over directions. That and the figures below may be far off, and count as no values. In our tests, crystals that were too anharmonic mostly came out at 0.4 to 0.9 times their measured conductivities, but CuI at 4 times. The force constants were fitted to the forces in 52 randomly displaced supercells, without the long-range forces of Born charges, which need a gap.", "By direction, the solution came to 0.55 W/(m K) in the plane of a and b, and 0.52 along c.", "The heat capacity is 2.34 MJ/(m³ K). In displacements as large as classical thermal motion's, the cubic forces are 27% of the harmonic ones. The strongest bonds set that figure, which says little of a loosely held atom. Over all the modes, most of which carry little heat, the phonons' widths are on average 13.0% of their frequencies. Four-phonon collisions make 21% of the scattering of those that carry the heat.", "Half of the heat is carried by phonons below 32 cm⁻¹, and nine tenths below 127, in a spectrum that reaches 189. Half is carried by free paths of over 0.89 nm, in modes that hold 1.6% of the heat capacity. Half is carried by phonons that are faster than 0.92 km/s, and half by those that live longer than 0.92 ps. These medians follow whichever modes still carry the heat, so more scattering can raise them.", "By frequency, in steps of 20 cm⁻¹ from zero, the shares of the heat are 34, 21, 13, 9, 6, 5, 4 and 4%, with 3% above 160. By branch, counted from the lowest at each wavevector, the first 6 carry 17, 23, 6, 8, 1 and 3%, and the other 75 together 42%.", "These are the 8 modes with the largest shares of the heat on this mesh of 135 wavevectors, each with its number of equivalent wavevectors, its frequency, speed and lifetime, and their joint share: branch 2 at q = (1/3, 0, 0), ×6, 18 cm⁻¹, 1.7 km/s, 4.8 ps, 9.0%; branch 1 at q = (1/3, 0, 0), ×6, 14 cm⁻¹, 1.4 km/s, 5.3 ps, 7.2%; branch 4 at q = (0, 0, 1/5), ×2, 22 cm⁻¹, 3.1 km/s, 4.5 ps, 4.8%; branch 2 at q = (1/3, 0, 1/5), ×6, 17 cm⁻¹, 1.5 km/s, 3.2 ps, 4.0%; branch 1 at q = (0, 0, 1/5), ×2, 9 cm⁻¹, 1.5 km/s, 14 ps, 3.4%; branch 2 at q = (0, 0, 1/5), ×2, 9 cm⁻¹, 1.5 km/s, 14 ps, 3.4%; branch 1 at q = (0, 1/3, 1/5), ×6, 18 cm⁻¹, 1.3 km/s, 1.7 ps, 1.7%; branch 1 at q = (1/3, 0, 1/5), ×6, 16 cm⁻¹, 1.1 km/s, 2.5 ps, 1.7%. The modes nearest Γ also stand for the longer waves that the mesh misses, so their shares, and those of the lowest frequencies, depend on the mesh. The four-phonon rates are sampled at random, so the lifetime and share of a mode that is scattered mostly that way can be far off.", "It would be 7% higher without four-phonon scattering, the same with one isotope of each element, and the same by relaxation times. Tunnelling between modes gives 77% of it, or 0.42 W/(m K), which is left out of the shares of the heat above. Our own correction for the longest sound waves, which phono3py's mesh samples poorly, gives 3% of the conductivity. In grains of 100 nm, whose walls scatter every phonon, it is 0.53 W/(m K), or 98% as much. That includes 0.42 W/(m K) of tunnelling, which was calculated again with the walls' scattering added to the modes' widths. Of the heat in those grains, tunnelling aside, half is carried below 33 cm⁻¹ and nine tenths below 129, and the lowest three branches carry 45%. With tunnelling, the conductivity within such a grain is 0.55 W/(m K) along a, 0.55 along b and 0.51 along c. Tunnelling isn't calculated again for the mean values without four-phonon scattering and with one isotope of each element, but is held at 0.42 W/(m K).", "By the fitted force constants, the lowest optical mode at Γ is 25 cm⁻¹, with 92% of its kinetic energy on Pd (46% on Pd4 and 37% on Pd3); and the lowest mode of the waves that double the cell, at q = (1/2, 0, 1/2), is 21 cm⁻¹, with 91% of its kinetic energy on Pd (32% on Pd3 and 23% on Pd4). Under 40 cm⁻¹ the fit can be off by tens of cm⁻¹, and can hide a weak instability. A mode can be low because its atoms are heavy, so these shares needn't show which atom is held most loosely.", "At 300 K its phonons are strongly damped. Heat then also shifts their frequencies, which is left out, and can change the value by a third or more.", "A separate calculation of its harmonic spectrum, by frozen waves, found no imaginary mode at its own wavevectors."]}, "run_times": {"this_property": ["Drawing of randomly displaced supercells: 2 s on 4 vCPUs (Intel Xeon).", "r²SCAN single point, 56 runs: from 80 s (108 atoms, 2×2×2 k-mesh) to 6.5 min (135 atoms, 36 k-points) on 16 vCPUs (AMD EPYC), summing to 2.6 h.", "phono3py and FourPhonon, phonon Boltzmann transport with three-phonon scattering and randomly sampled four-phonon processes, after a fit of force constants to given forces (27 atoms, 135 three-phonon q-points): 4.3 min on 16 vCPUs (Intel Xeon).", "Together these used 43 vCPU-hours."]}}